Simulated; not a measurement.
{"case": "Te in place of N at the interface of Pd(001) on GaN(0001)", "method": "The results below are calculated by density functional theory, and not measured. Each follows the name of its functional. The learned potential PET-MAD relaxed 100 starting structures. From its lowest, undistorted sites, forms found in other regions and displacements of the best, r²SCAN in our DFT code (PAW, 500 eV, Gaussian smearing of 0.1 eV) relaxed 22 to 0.02 eV/Å on a shifted 4×2 k-mesh, and gave the listed sites' values on 7×4. The slab has a dipole correction. Its two ends are held, at the distance that PET-MAD's relaxation or else the clean cell gave, unless r²SCAN's stress across it was over 0.3 GPa and so reset that. HSE06, also in our DFT code, ran on the whole cell at r²SCAN's structures. Its value is its difference from r²SCAN on 2×2, added to r²SCAN's. Taking that on 2×2 with another shift instead moves the energies and shifts that are given by up to 0.09 eV. For 4 of HSE06's sites our DFT code warned that a state with a gap or unpaired electrons might lie lower, which wasn't pursued. Band edges are the bulk crystal's in the same functional, placed in the cell by the potential at its atoms. For the lower density, only each region's lowest site, and any undistorted rival of a distorted one, were relaxed again by r²SCAN in a wider cell, with spin where they had it and values on 3×3. The meshes leave a change of under about 0.03 eV between the densities unresolved. A site has spin only where a moment is given. Nothing has spin–orbit coupling.", "check_against_measurements": "Too few measurements were found to check this method on compounds: r²SCAN missed 5 measured shifts of the barrier, all but one by hydrogen at an unknown density, by 0.06 eV (root mean square), against 0.14 eV for guessing no change. At contacts on Si and Ge the same method failed its checks of both segregation energies and shifts. No measurement tested a segregation or partition energy at a contact on a compound, which site is lowest, the barriers themselves, or any value in HSE06 or at the lower density.", "numerical_checks": "In 24 cases at contacts, r²SCAN single points in VASP came within 0.08 eV of our DFT code's for one segregation energy each and any shift, and a finer k-mesh moved those by up to 0.04 eV. A longer search found no lower site for that energy but for a form of Se in Si that only a dense sheet can take. A slab thinner by a fifth moved four dopants' energies at one contact by up to 0.07 eV from the semiconductor's interior and 0.13 eV from the metal's.", "limits": "This is one ordered interface at 0 K, with one dopant atom in each cell. It has no steps, dislocations, vacancies, clusters or second phases, which can dominate a real sample, and nothing tests whether so much of the dopant would dissolve.", "interface": "Calculated figures here are r²SCAN's, unless another method is named. Pd (fcc, space group Fm-3m, with a = 3.91 Å before straining) is laid with its (001) face on GaN(0001), and its [1 1 0] direction along the semiconductor's [−2 1 1 0]. The semiconductor has r²SCAN's own lattice, and the contact is strained to fit it, by +2.5% along that direction and −0.3% across it, with a shear strain of 3.2%. This orientation was picked because it fits a small cell, and needn't be the one in which a real film grows. The GaN ends in a plane of 8 Ga. The next plane has 9 Pd, and the one over it 9 Pd. The bonds from the semiconductor to the contact, up to 1.2 times the sum of the covalent radii, are 21 Ga–Pd of 2.52 to 3.09 Å. The slab has 24 Å of the semiconductor under 15 Å of the contact. The contact's far face is held on the strained crystal's sites, and is bare. The clean slab is calculated without spin, though r²SCAN would give the contact moments of up to 0.4 μB an atom, which the real metal lacks. Hydrogen closes 6 of the 8 bonds of the semiconductor's far face, and lone pairs fill the rest. A thick or doped crystal would screen the semiconductor's polarisation, but this slab doesn't, so an electron's energy falls by 0.035 eV for each Å of depth. The learned potential PET-MAD searched over where the contact begins and how the two lie, with single atoms of Pd added or removed, and r²SCAN relaxed 3 of its lowest structures. The lowest of those was taken. Short anneals with that potential then found no lower arrangement of the same atoms. The search may have missed a lower structure, and kept only abrupt ones, so any mixing or further reaction of the two crystals is left out. The structure wasn't compared with a measured one.", "definitions": "The segregation energy is that of the cell with Te on the lowest site found at the interface, less that with it on the lowest found in one side's interior, both in place of N. It is negative where the dopant prefers the interface, which reaches from about 4.6 Å under the boundary to 4.0 Å over it. The boundary is the height at which GaN, below, meets Pd. The energies in sites count from that lowest site at the interface. Every cell is neutral and has one dopant, so in an interior too the dopants form a sheet. Its carriers can pass to the other side, 1 to 2 nm away, so that reference isn't a bulk crystal's at a set Fermi level. The shift is the doped cell's barrier for electrons less the clean cell's, from the electrostatic potential at the deep atoms of each side, so that it includes any band bending in the first 1 to 2 nm. The barrier for holes changes by as much the other way. A barrier lies between the Fermi level and a band edge of bulk GaN, and is negative where the Fermi level is in that band. It wasn't tried in place of Ga or Pd or as an interstitial, where it may lie lower.", "warnings": ["HSE06 had a coarse k-mesh here, on which other contacts' shifts were up to about 0.1 eV off.", "Inside GaN the dopant trades some charge with Pd, which lowers that reference by an amount that depends on its depth and density.", "Some of these results are doubtful; see the notes after them."], "dopant_density_in_1e14_per_cm2": 1.42, "segregation_energy_eV": {"from the interior of GaN": {"r2SCAN": -3.4, "HSE06": -3.64}}, "electron_barrier_shift_eV": {"r2SCAN": -0.24, "HSE06": -0.27}, "lowest_site_at_the_interface": {"relaxed_in": "r2SCAN", "place": "the second atomic layer of GaN", "sort": "in place of N", "height_over_the_boundary_A": -1.4, "neighbours": "4 Ga at 2.43 to 2.62 Å and 1 Pd at 2.69 Å", "replaces_atom": 153, "largest_move_of_another_atom_A": 0.7}, "barriers_eV": {"r2SCAN": {"clean": {"for electrons": 1.34, "for holes": 1.01}, "doped": {"for electrons": 1.1, "for holes": 1.25}}, "HSE06": {"clean": {"for electrons": 1.81, "for holes": 1.38}, "doped": {"for electrons": 1.54, "for holes": 1.65}}}, "at_a_lower_density_in_r2SCAN": {"dopant_density_in_1e14_per_cm2": 0.71, "segregation_energy_eV": {"from the interior of GaN": -3.25}, "electron_barrier_shift_eV": -0.11, "neighbours_at_the_interface": "4 Ga at 2.48 to 2.68 Å and 1 Pd at 2.63 Å"}, "sites": [{"relaxed_in": "r2SCAN", "place": "the interior of GaN", "sort": "in place of N", "height_over_the_boundary_A": -12.3, "neighbours": "4 Ga at 2.40 to 2.44 Å", "replaces_atom": 74, "counts_as_the_interface": false, "energy_eV": {"r2SCAN": 3.4, "HSE06": 3.64}, "raises_the_upper_ends_levels_against_the_lowers_by_eV": {"r2SCAN": 1.18}}, {"relaxed_in": "r2SCAN", "place": "the sixth atomic layer of GaN", "sort": "in place of N", "height_over_the_boundary_A": -7.0, "neighbours": "4 Ga at 2.40 to 2.44 Å", "replaces_atom": 132, "counts_as_the_interface": false, "energy_eV": {"r2SCAN": 2.8}, "raises_the_upper_ends_levels_against_the_lowers_by_eV": {"r2SCAN": 0.91}}, {"relaxed_in": "r2SCAN", "place": "the fourth atomic layer of GaN", "sort": "in place of N", "height_over_the_boundary_A": -4.4, "neighbours": "4 Ga at 2.41 to 2.44 Å", "replaces_atom": 158, "counts_as_the_interface": true, "energy_eV": {"r2SCAN": 2.25, "HSE06": 2.4}, "electron_barrier_shift_eV": {"r2SCAN": -0.63, "HSE06": -0.71}}, {"relaxed_in": "r2SCAN", "place": "the second atomic layer of GaN", "sort": "in place of N", "height_over_the_boundary_A": -1.4, "neighbours": "4 Ga at 2.43 to 2.62 Å and 1 Pd at 2.70 Å", "replaces_atom": 159, "largest_move_of_another_atom_A": 0.7, "counts_as_the_interface": true, "energy_eV": {"r2SCAN": 0.08}, "electron_barrier_shift_eV": {"r2SCAN": -0.25}}, {"relaxed_in": "r2SCAN", "place": "the second atomic layer of GaN", "sort": "in place of N", "height_over_the_boundary_A": -1.4, "neighbours": "4 Ga at 2.43 to 2.62 Å and 1 Pd at 2.69 Å", "replaces_atom": 153, "largest_move_of_another_atom_A": 0.7, "counts_as_the_interface": true, "energy_eV": {"r2SCAN": 0.0, "HSE06": 0.0}, "electron_barrier_shift_eV": {"r2SCAN": -0.24, "HSE06": -0.27}}, {"relaxed_in": "r2SCAN", "place": "the second atomic layer of GaN", "sort": "in place of N", "height_over_the_boundary_A": -1.3, "neighbours": "4 Ga at 2.44 to 2.65 Å and 1 Pd at 2.72 Å", "replaces_atom": 141, "moved_off_that_site_A": 0.4, "largest_move_of_another_atom_A": 0.9, "counts_as_the_interface": true, "energy_eV": {"r2SCAN": 0.01, "HSE06": -0.03}, "electron_barrier_shift_eV": {"r2SCAN": -0.23, "HSE06": -0.27}}, {"relaxed_in": "r2SCAN", "place": "the second atomic layer of GaN", "sort": "in place of N", "height_over_the_boundary_A": -1.2, "neighbours": "4 Ga at 2.52 to 2.70 Å and 2 Pd at 2.67 to 3.20 Å", "replaces_atom": 153, "moved_off_that_site_A": 0.5, "largest_move_of_another_atom_A": 1.1, "counts_as_the_interface": true, "energy_eV": {"r2SCAN": 0.03}, "electron_barrier_shift_eV": {"r2SCAN": -0.18}}], "change_in_an_electrons_potential_energy": {"about": "In r²SCAN, with the dopant on that lowest site: the median over the other atoms in slices of 4 Å, against the deep atoms of GaN.", "height_over_the_boundary_A": [-25, -22, -18, -14, -10, -6, -2, 2, 6, 10, 14, 16], "eV": [0.0, 0.0, 0.0, 0.0, 0.0, 0.0, 0.14, 0.23, 0.25, 0.24, 0.24, 0.24]}, "structures": {"about": "Cartesian positions in Å, both relaxed in r²SCAN. The doped one has the lowest site at the interface, and began from PET-MAD's relaxed structure. Atoms count from 1.", "cell": [[-6.3657, 0.0, 0.0], [3.1829, -11.0258, 0.0], [0.0, 0.0, 55.5548]], "boundary_z": 32.58, "held_atoms": [1, 2, 9, 10, 17, 18, 25, 26, 33, 34, 41, 42, 49, 50, 57, 58, 65, 66, 67, 68, 69, 70, 198, 199, 204, 205, 210, 211, 216, 217, 222, 223, 228, 229, 234, 235, 240, 241, 246, 247], "clean": ["Ga -1.651 -8.303 8.101", "N -3.171 -9.187 7.460", "Ga -1.584 -8.268 13.301", "N -1.573 -8.263 10.058", "Ga -3.173 -9.185 10.696", "N -3.174 -9.185 12.648", "N -1.584 -8.268 15.247", "Ga -3.175 -9.187 15.895", "Ga -3.171 -5.426 8.103", "N 1.604 -6.429 7.519", "Ga -3.174 -5.508 13.301", "N -3.172 -5.521 10.059", "Ga 1.606 -6.434 10.714", "N 1.600 -6.429 12.657", "N -3.175 -5.511 15.247", "Ga 1.600 -6.430 15.895", "Ga -4.698 -2.791 8.101", "N 0.012 -3.673 7.520", "Ga -4.763 -2.756 13.301", "N -4.770 -2.750 10.058", "Ga 0.010 -3.662 10.713", "N 0.009 -3.674 12.657", "N -4.766 -2.755 15.247", "Ga 0.008 -3.673 15.895", "Ga 1.675 -8.303 8.100", "N 0.012 -9.180 7.522", "Ga 1.602 -8.268 13.301", "N 1.594 -8.263 10.057", "Ga 0.010 -9.176 10.714", "N 0.009 -9.187 12.657", "N 1.600 -8.268 15.247", "Ga 0.008 -9.186 15.895", "Ga 0.012 -5.518 8.144", "N -1.581 -6.430 7.519", "Ga 0.009 -5.511 13.305", "N 0.010 -5.507 10.061", "Ga -1.585 -6.434 10.714", "N -1.581 -6.429 12.657", "N 0.008 -5.511 15.249", "Ga -1.584 -6.430 15.895", "Ga -1.644 -2.791 8.101", "N -3.171 -3.669 7.463", "Ga -1.584 -2.756 13.301", "N -1.575 -2.750 10.059", "Ga -3.173 -3.673 10.697", "N -3.174 -3.673 12.649", "N -1.584 -2.755 15.247", "Ga -3.175 -3.674 15.895", "Ga 0.012 -11.021 8.145", "N -4.764 -0.917 7.519", "Ga 0.009 -11.024 13.304", "N 0.010 -11.023 10.062", "Ga -4.772 -0.921 10.714", "N -4.764 -0.916 12.657", "N 0.008 -11.024 15.249", "Ga -4.767 -0.917 15.895", "Ga -3.171 -10.947 8.100", "N -1.578 -0.917 7.519", "Ga -3.174 -11.021 13.301", "N -6.355 -0.004 10.058", "Ga -1.573 -0.921 10.714", "N -1.583 -0.916 12.657", "N -3.175 -11.024 15.247", "Ga -1.583 -0.917 15.895", "H 1.619 -6.418 6.500", "H 0.011 -3.691 6.502", "H 0.011 -9.200 6.503", "H -1.595 -6.419 6.500", "H -4.747 -0.907 6.501", "H -1.595 -0.907 6.501", "Ga -1.585 -8.269 18.488", "N -3.176 -9.187 17.840", "Ga -1.587 -8.270 23.672", "N -1.586 -8.269 20.433", "Ga -3.178 -9.188 21.081", "N -3.179 -9.189 23.026", "Ga -3.176 -5.512 18.488", "N 1.598 -6.431 17.840", "Ga -3.178 -5.513 23.673", "N -3.178 -5.513 20.433", "Ga 1.597 -6.432 21.081", "N 1.596 -6.432 23.026", "Ga -4.768 -2.756 18.488", "N 0.007 -3.674 17.840", "Ga -4.770 -2.757 23.674", "N -4.769 -2.756 20.433", "Ga 0.006 -3.675 21.081", "N 0.004 -3.676 23.026", "Ga 1.598 -8.268 18.488", "N 0.007 -9.187 17.840", "Ga 1.595 -8.270 23.674", "N 1.597 -8.269 20.433", "Ga 0.006 -9.188 21.080", "N 0.005 -9.188 23.025", "Ga 0.007 -5.512 18.487", "N -1.585 -6.431 17.840", "Ga 0.004 -5.513 23.673", "N 0.006 -5.513 20.433", "Ga -1.586 -6.431 21.080", "N -1.587 -6.432 23.025", "Ga -1.585 -2.756 18.488", "N -3.176 -3.674 17.841", "Ga -1.588 -2.757 23.672", "N -1.586 -2.756 20.433", "Ga -3.178 -3.675 21.080", "N -3.179 -3.676 23.026", "Ga 0.007 -11.025 18.487", "N -4.768 -0.918 17.840", "Ga 0.004 -11.026 23.672", "N 0.005 -11.026 20.433", "Ga -4.769 -0.919 21.080", "N -4.770 -0.919 23.026", "Ga -3.176 -11.025 18.488", "N -1.585 -0.918 17.840", "Ga -3.179 -11.026 23.675", "N -3.177 -11.025 20.433", "Ga -1.586 -0.919 21.080", "N -1.587 -0.919 23.026", "Ga -1.583 -8.270 28.875", "N -1.588 -8.270 25.616", "Ga -3.177 -9.188 26.267", "N -3.176 -9.187 28.213", "N -1.572 -8.263 30.833", "Ga -3.195 -9.195 31.464", "Ga -3.177 -5.516 28.865", "N -3.179 -5.514 25.618", "Ga 1.595 -6.431 26.265", "N 1.595 -6.431 28.211", "N -3.171 -5.505 30.819", "Ga 1.585 -6.441 31.477", "Ga -4.774 -2.761 28.853", "N -4.771 -2.758 25.620", "Ga 0.001 -3.675 26.265", "N -0.002 -3.675 28.210", "N -4.773 -2.749 30.799", "Ga 0.002 -3.680 31.515", "Ga 1.589 -8.273 28.848", "N 1.594 -8.271 25.621", "Ga 0.001 -9.191 26.266", "N -0.002 -9.193 28.211", "N 1.596 -8.271 30.784", "Ga 0.023 -9.182 31.583", "Ga -0.002 -5.514 28.856", "N 0.002 -5.514 25.619", "Ga -1.589 -6.435 26.267", "N -1.591 -6.437 28.213", "N 0.009 -5.517 30.797", "Ga -1.576 -6.430 31.560", "Ga -1.590 -2.755 28.868", "N -1.590 -2.757 25.617", "Ga -3.179 -3.677 26.268", "N -3.179 -3.679 28.215", "N -1.579 -2.757 30.817", "Ga -3.187 -3.674 31.514", "Ga 0.005 -11.024 28.876", "N 0.003 -11.026 25.616", "Ga -4.769 -0.919 26.267", "N -4.767 -0.919 28.214", "N 0.017 -11.022 30.832", "Ga -4.788 -0.921 31.478", "Ga -6.368 -0.005 28.847", "N -3.180 -11.027 25.621", "Ga -1.591 -0.920 26.265", "N -1.595 -0.921 28.210", "N -3.184 -11.022 30.786", "Ga -1.578 -0.914 31.561", "Pd 1.801 -9.853 33.587", "Pd -2.600 -10.452 35.563", "Pd -3.825 -0.038 37.519", "Pd -2.052 -8.637 33.638", "Pd -0.114 -9.221 35.594", "Pd 1.839 -9.832 37.515", "Pd 0.381 -7.385 33.591", "Pd -4.011 -8.010 35.554", "Pd -2.058 -8.615 37.516", "Pd 0.058 -1.286 33.605", "Pd -4.365 -1.871 35.570", "Pd -2.408 -2.487 37.518", "Pd -3.832 -0.032 33.640", "Pd -1.880 -0.648 35.591", "Pd 0.071 -1.260 37.513", "Pd -4.871 -3.747 33.615", "Pd -2.947 -4.319 35.577", "Pd -0.991 -4.935 37.515", "Pd -2.424 -2.462 33.631", "Pd -0.463 -3.106 35.576", "Pd -4.882 -3.715 37.511", "Pd -3.452 -6.202 33.625", "Pd -1.529 -6.770 35.588", "Pd 0.424 -7.382 37.515", "Pd -1.019 -4.915 33.615", "Pd 0.950 -5.563 35.559", "Pd -3.471 -6.166 37.511", "Pd -1.874 -0.652 39.434", "Pd 0.071 -1.266 41.363", "Pd -4.347 -1.881 43.294", "Pd -2.399 -2.497 45.216", "Pd -0.452 -3.114 47.128", "Pd -4.872 -3.726 49.055", "Pd -2.584 -10.451 39.438", "Pd -3.818 -0.041 41.363", "Pd -1.871 -0.657 43.293", "Pd 0.076 -1.272 45.216", "Pd -4.342 -1.889 47.128", "Pd -2.397 -2.501 49.055", "Pd -0.107 -9.225 39.434", "Pd 1.839 -9.841 41.363", "Pd -2.579 -10.457 43.294", "Pd -3.813 -0.047 45.216", "Pd -1.866 -0.663 47.128", "Pd 0.079 -1.276 49.055", "Pd -0.458 -3.104 39.434", "Pd -4.880 -3.716 41.364", "Pd -2.933 -4.331 43.294", "Pd -0.985 -4.948 45.216", "Pd 0.963 -5.564 47.128", "Pd -3.458 -6.176 49.055", "Pd -4.353 -1.876 39.437", "Pd -2.403 -2.492 41.363", "Pd -0.456 -3.107 43.293", "Pd -4.875 -3.722 45.216", "Pd -2.927 -4.339 47.128", "Pd -0.982 -4.951 49.055", "Pd 0.956 -5.554 39.437", "Pd -3.465 -6.166 41.364", "Pd -1.518 -6.781 43.294", "Pd 0.430 -7.398 45.216", "Pd -3.988 -8.014 47.128", "Pd -2.043 -8.627 49.055", "Pd -2.939 -4.325 39.434", "Pd -0.990 -4.941 41.363", "Pd 0.958 -5.557 43.294", "Pd -3.460 -6.173 45.217", "Pd -1.513 -6.789 47.128", "Pd 0.433 -7.402 49.055", "Pd -3.997 -8.002 39.439", "Pd -2.049 -8.616 41.364", "Pd -0.103 -9.232 43.293", "Pd 1.844 -9.848 45.216", "Pd -2.574 -10.464 47.128", "Pd -3.811 -0.051 49.055", "Pd -1.524 -6.774 39.433", "Pd 0.425 -7.391 41.363", "Pd -3.993 -8.007 43.294", "Pd -2.045 -8.623 45.217", "Pd -0.098 -9.239 47.128", "Pd 1.847 -9.852 49.055"], "doped": ["Ga -1.651 -8.303 7.924", "N -3.171 -9.187 7.283", "Ga -1.567 -8.285 13.126", "N -1.565 -8.271 9.881", "Ga -3.164 -9.194 10.519", "N -3.157 -9.201 12.472", "N -1.560 -8.292 15.072", "Ga -3.150 -9.211 15.720", "Ga -3.171 -5.426 7.926", "N 1.604 -6.429 7.341", "Ga -3.157 -5.525 13.125", "N -3.164 -5.529 9.883", "Ga 1.615 -6.443 10.538", "N 1.616 -6.445 12.481", "N -3.151 -5.534 15.072", "Ga 1.625 -6.455 15.720", "Ga -4.698 -2.791 7.924", "N 0.012 -3.673 7.343", "Ga -4.746 -2.772 13.126", "N -4.762 -2.758 9.882", "Ga 0.019 -3.670 10.537", "N 0.026 -3.690 12.481", "N -4.742 -2.779 15.072", "Ga 0.033 -3.698 15.720", "Ga 1.675 -8.303 7.923", "N 0.012 -9.180 7.345", "Ga 1.619 -8.285 13.126", "N 1.602 -8.270 9.881", "Ga 0.019 -9.184 10.538", "N 0.026 -9.203 12.481", "N 1.624 -8.292 15.072", "Ga 0.033 -9.211 15.719", "Ga 0.012 -5.518 7.967", "N -1.581 -6.430 7.342", "Ga 0.026 -5.527 13.129", "N 0.019 -5.515 9.884", "Ga -1.576 -6.443 10.538", "N -1.565 -6.445 12.481", "N 0.032 -5.535 15.074", "Ga -1.559 -6.455 15.720", "Ga -1.644 -2.791 7.924", "N -3.171 -3.669 7.286", "Ga -1.567 -2.772 13.126", "N -1.567 -2.758 9.882", "Ga -3.164 -3.682 10.520", "N -3.157 -3.689 12.473", "N -1.560 -2.779 15.072", "Ga -3.150 -3.698 15.721", "Ga 0.012 -11.021 7.968", "N -4.764 -0.917 7.342", "Ga 0.026 -11.041 13.129", "N 0.019 -11.031 9.886", "Ga -4.763 -0.930 10.537", "N -4.748 -0.932 12.481", "N 0.032 -11.048 15.074", "Ga -4.742 -0.942 15.721", "Ga -3.171 -10.947 7.923", "N -1.578 -0.917 7.342", "Ga -3.157 -11.038 13.126", "N -6.347 -0.012 9.881", "Ga -1.563 -0.930 10.537", "N -1.567 -0.932 12.481", "N -3.151 -11.048 15.072", "Ga -1.558 -0.942 15.720", "H 1.619 -6.418 6.323", "H 0.011 -3.691 6.324", "H 0.011 -9.200 6.326", "H -1.595 -6.419 6.323", "H -4.747 -0.907 6.324", "H -1.595 -0.907 6.324", "Ga -1.552 -8.301 18.313", "N -3.144 -9.219 17.665", "Ga -1.539 -8.316 23.502", "N -1.546 -8.309 20.258", "Ga -3.137 -9.228 20.908", "N -3.130 -9.236 22.853", "Ga -3.144 -5.544 18.314", "N 1.630 -6.462 17.666", "Ga -3.131 -5.566 23.493", "N -3.138 -5.551 20.260", "Ga 1.637 -6.473 20.905", "N 1.643 -6.482 22.849", "Ga -4.735 -2.788 18.315", "N 0.038 -3.705 17.666", "Ga -4.723 -2.799 23.496", "N -4.729 -2.796 20.261", "Ga 0.045 -3.715 20.909", "N 0.050 -3.722 22.858", "Ga 1.631 -8.301 18.313", "N 0.039 -9.219 17.665", "Ga 1.644 -8.320 23.504", "N 1.637 -8.309 20.258", "Ga 0.046 -9.228 20.907", "N 0.051 -9.236 22.852", "Ga 0.039 -5.544 18.313", "N -1.553 -6.462 17.666", "Ga 0.053 -5.565 23.498", "N 0.045 -5.551 20.259", "Ga -1.545 -6.472 20.904", "N -1.539 -6.480 22.848", "Ga -1.552 -2.787 18.315", "N -3.144 -3.705 17.667", "Ga -1.540 -2.804 23.510", "N -1.546 -2.794 20.262", "Ga -3.136 -3.714 20.909", "N -3.131 -3.721 22.857", "Ga 0.040 -11.057 18.314", "N -4.736 -0.949 17.667", "Ga 0.047 -11.072 23.502", "N 0.046 -11.065 20.260", "Ga -4.729 -0.957 20.905", "N -4.723 -0.965 22.848", "Ga -3.144 -11.057 18.314", "N -1.553 -0.950 17.666", "Ga -3.126 -11.072 23.505", "N -3.139 -11.065 20.260", "Ga -1.546 -0.958 20.912", "N -1.540 -0.965 22.862", "Ga -1.519 -8.318 28.703", "N -1.532 -8.320 25.445", "Ga -3.117 -9.242 26.103", "N -3.105 -9.252 28.041", "N -1.500 -8.265 30.639", "Ga -3.046 -9.192 31.345", "Ga -3.117 -5.592 28.732", "N -3.126 -5.577 25.435", "Ga 1.654 -6.498 26.101", "N 1.664 -6.504 28.041", "N -3.129 -5.692 30.670", "Ga 1.672 -6.690 31.350", "Ga -4.704 -2.835 28.767", "N -4.718 -2.804 25.442", "Ga 0.076 -3.744 26.079", "N 0.080 -3.752 28.037", "N -4.666 -2.866 30.694", "Ga 0.415 -4.077 31.591", "Ga 1.657 -8.353 28.685", "N 1.650 -8.333 25.448", "Ga 0.053 -9.244 26.102", "N 0.057 -9.253 28.039", "N 1.668 -8.443 30.611", "Ga 0.014 -9.167 31.461", "Ga 0.072 -5.599 28.707", "N 0.062 -5.575 25.443", "Ga -1.533 -6.486 26.101", "N -1.527 -6.484 28.042", "N 0.134 -5.708 30.633", "Ga -1.492 -6.500 31.471", "Ga -1.542 -2.816 28.438", "N -1.535 -2.810 25.469", "Ga -3.146 -3.749 26.071", "N -3.146 -3.763 28.022", "Te -1.540 -2.729 31.060", "Ga -3.443 -4.138 31.795", "Ga 0.057 -11.068 28.758", "N 0.045 -11.080 25.447", "Ga -4.714 -0.977 26.133", "N -4.706 -0.995 28.087", "N 0.017 -11.000 30.701", "Ga -4.719 -1.013 31.410", "Ga -6.295 -0.052 28.736", "N -3.114 -11.081 25.451", "Ga -1.536 -0.943 26.078", "N -1.533 -0.946 28.033", "N -3.057 -11.012 30.665", "Ga -1.520 -0.308 31.731", "Pd 1.828 -9.745 33.560", "Pd -2.582 -10.402 35.523", "Pd -3.807 0.001 37.508", "Pd -2.064 -8.561 33.567", "Pd -0.105 -9.184 35.558", "Pd 1.855 -9.829 37.506", "Pd 0.369 -7.388 33.489", "Pd -4.006 -7.983 35.550", "Pd -2.058 -8.603 37.506", "Pd 0.113 -1.237 33.591", "Pd -4.339 -1.810 35.561", "Pd -2.399 -2.456 37.497", "Pd -3.822 0.058 33.566", "Pd -1.869 -0.610 35.545", "Pd 0.087 -1.236 37.482", "Pd -4.906 -3.739 33.751", "Pd -2.924 -4.320 35.588", "Pd -0.981 -4.929 37.512", "Pd -2.449 -2.427 33.578", "Pd -0.475 -3.089 35.559", "Pd -4.875 -3.698 37.480", "Pd -3.504 -6.174 33.573", "Pd -1.538 -6.775 35.577", "Pd 0.428 -7.395 37.527", "Pd -1.031 -4.990 33.584", "Pd 0.938 -5.615 35.570", "Pd -3.469 -6.152 37.526", "Pd -1.860 -0.641 39.428", "Pd 0.083 -1.264 41.359", "Pd -4.338 -1.878 43.293", "Pd -2.395 -2.498 45.217", "Pd -0.452 -3.114 47.128", "Pd -4.872 -3.726 49.055", "Pd -2.570 -10.447 39.434", "Pd -3.809 -0.039 41.363", "Pd -1.864 -0.657 43.291", "Pd 0.078 -1.273 45.216", "Pd -4.342 -1.889 47.128", "Pd -2.397 -2.501 49.055", "Pd -0.100 -9.220 39.443", "Pd 1.852 -9.842 41.365", "Pd -2.572 -10.457 43.292", "Pd -3.811 -0.046 45.215", "Pd -1.866 -0.663 47.128", "Pd 0.079 -1.276 49.055", "Pd -0.442 -3.085 39.416", "Pd -4.865 -3.703 41.354", "Pd -2.923 -4.325 43.285", "Pd -0.979 -4.946 45.213", "Pd 0.963 -5.564 47.128", "Pd -3.458 -6.176 49.055", "Pd -4.339 -1.859 39.419", "Pd -2.390 -2.483 41.352", "Pd -0.448 -3.105 43.289", "Pd -4.869 -3.722 45.215", "Pd -2.927 -4.339 47.128", "Pd -0.982 -4.951 49.055", "Pd 0.960 -5.541 39.431", "Pd -3.457 -6.155 41.353", "Pd -1.510 -6.772 43.286", "Pd 0.434 -7.395 45.212", "Pd -3.988 -8.014 47.128", "Pd -2.043 -8.627 49.055", "Pd -2.928 -4.303 39.421", "Pd -0.978 -4.928 41.351", "Pd 0.967 -5.550 43.285", "Pd -3.454 -6.170 45.213", "Pd -1.513 -6.789 47.128", "Pd 0.433 -7.402 49.055", "Pd -3.987 -8.002 39.442", "Pd -2.043 -8.612 41.366", "Pd -0.097 -9.229 43.290", "Pd 1.848 -9.845 45.214", "Pd -2.573 -10.464 47.128", "Pd -3.811 -0.051 49.055", "Pd -1.516 -6.770 39.433", "Pd 0.433 -7.387 41.359", "Pd -3.986 -8.001 43.288", "Pd -2.042 -8.620 45.213", "Pd -0.098 -9.239 47.128", "Pd 1.847 -9.852 49.055"]}, "notes_on_the_results": {"warnings": ["The clean cell has a built-in field, so its band edges are followed to the boundary, and in r²SCAN its barriers change by 0.03 eV for each Å by which that is placed differently.", "In r²SCAN a site about halfway to the interior of GaN differs from the like site there by −0.60 eV, so that reference depends on its depth or its neighbours."]}, "run_times": ["r²SCAN relaxation in our DFT code, 35 runs (247 atoms): 624 to 3,889 s each on 16 vCPUs (AMD EPYC).", "search of the dopant's sites with the learned potential PET-MAD (247 atoms): 436 s on 16 vCPUs (Intel Xeon).", "run in our DFT code that needed a larger machine (247 atoms): 1,611 s on 16 vCPUs (AMD EPYC).", "r²SCAN relaxation in our DFT code (247 atoms): 1,177 s on 32 vCPUs (AMD EPYC).", "r²SCAN single point in our DFT code, 11 runs (247 atoms): 727 to 994 s each on 32 vCPUs (AMD EPYC).", "HSE06 single point in our DFT code, 10 runs (247 atoms): 354 to 702 s each on 60 vCPUs (AMD EPYC, Intel Xeon).", "r²SCAN single point in our DFT code, 10 runs (247 atoms): 262 to 447 s each on 16 vCPUs (AMD EPYC).", "r²SCAN relaxation in our DFT code, 3 runs (494 atoms): 447 to 2,365 s each on 60 vCPUs (AMD EPYC, Intel Xeon).", "r²SCAN single point in our DFT code, 3 runs (494 atoms): 598 to 982 s each on 60 vCPUs (AMD EPYC, Intel Xeon).", "r²SCAN band edges of a bulk crystal in our DFT code, 2 runs (4 atoms): 7 to 9 s each on 16 vCPUs (AMD EPYC).", "HSE06 band edges of a bulk crystal in our DFT code (4 atoms): 11 s on 16 vCPUs (AMD EPYC)."]}